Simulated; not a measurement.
{"formula": "Sr2Rh2As", "space_group": "C2/c", "property": "orbital make-up of the electronic states", "method": {"name": "r²SCAN, with Löwdin's projections of the states", "program": "our DFT code", "known_error": "In our tests on 61 crystals, our DFT code and VASP agreed within 0.05 eV on a centre and 1 point on a share nine times in ten, but another choice of orbitals often changes a share by 10 to 60% of itself, and typically moves a centre by 0.1 eV, or by 0.3 for an early metal's d and 0.7 for a metal's p."}, "notes": ["Our DFT code projects the states on free atoms' orbitals, made orthogonal by Löwdin's method, and our own script averages over energy, so counts and shares are approximate.", "A shell's centre is the mean energy of the middle 80% of its filled states, over all its element's atoms, and its marks are the means around their 10% and 90% points. Its count includes its share of the bonds, so a formally empty shell has one too.", "Energies are from the Fermi level, and states are counted down to −12 eV, or −17 for As 4s and As 4p. A shell may have gaps between its marks, so its centre is a mean and needn't be a level. Weight in a distant band can pull a mark far out, and the centre too.", "Densities of states are of both spins, and are converged to about 5%, except beside narrow peaks and in dips. Those at the Fermi level are averaged over about 0.1 eV, so beside a steep edge they take in its tail.", "The rest of the states lies in shells that aren't named, such as most elements' outer s, or in no orbital, as between the atoms. Most metals' empty p shells aren't projected on, so their neighbours' counts and shares take in part of that weight.", "The empty d shell of Sr is projected on for the shares, and not for the counts.", "The d shell of Sr is wide enough to take in part of the neighbours' states, so its weight at the Fermi level can be too high."], "values": {"filled_shells": {"Rh 4d": {"electrons_per_atom": 8.7, "centre_eV": -2.12, "lower_mark_eV": -4.0, "upper_mark_eV": -0.9}, "As 4s": {"electrons_per_atom": 1.7, "centre_eV": -11.75, "lower_mark_eV": -12.0, "upper_mark_eV": -6.6}, "As 4p": {"electrons_per_atom": 3.8, "centre_eV": -4.04, "lower_mark_eV": -5.2, "upper_mark_eV": -1.0}}, "states_at_the_fermi_level_per_eV_per_atom": 0.15, "mean_states_per_eV_per_atom_in_ranges_from_the_fermi_level": {"−1.5 to 0 eV": 0.72, "−0.3 to 0 eV": 0.12, "0 to 0.3 eV": 0.34, "0 to 1.5 eV": 0.54}, "shares_at_the_fermi_level_percent": {"Rh 4d": 29, "Sr 4d": 26, "As 4p": 18, "As 4s": 2, "the rest": 25}, "states_at_the_fermi_level_per_eV_per_atom_of_its_element": {"Sr 4d": 0.096, "Rh 4d": 0.11, "As 4s": 0.014, "As 4p": 0.13}}, "structure": {"cell": {"a": 9.957, "b": 5.962, "c": 7.793, "beta": 101.78}, "sites": [["Sr", "8f", 0.1501, 0.1301, 0.1471], ["Rh", "8f", 0.1225, 0.368, 0.5043], ["As", "4e", 0, 0.5933, 0.25]], "relaxed_in": "r²SCAN", "starting_structure": "a calculated one from the Alexandria database"}, "ground_state": {"method": "r²SCAN", "program": "our DFT code", "energy_above_hull_meV_per_atom": 64, "magnetic_order": "none"}, "notes_on_the_results": {"notes": ["Within 1.5 eV of the Fermi level the density of states, per eV and atom and averaged over about 0.1 eV, is highest (1.25) at −0.90 eV. It stays above half of that from −2.88 to −0.48 eV, which reaches beyond those 1.5 eV. Within 1.5 eV of the Fermi level it is lowest (0.093) at −0.10 eV."]}, "run_times": {"this_property": ["Our DFT code, r²SCAN single point with density of states, 2 runs (10 atoms, 245 k-points, 1,521-point k-mesh for the density of states): 48 to 51 s each on 16 vCPUs (AMD EPYC).", "Of these, the runs added for the analysis of the shells (methods run: r²SCAN) used 13 vCPU-minutes.", "Of these, the runs added for the analysis of the Fermi level (methods run: r²SCAN) used 14 vCPU-minutes.", "A calculation may also rest on runs that weren't added for it."]}}